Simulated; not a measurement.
{"formula": "Hf2Pt3Zn", "space_group": "P4mm", "property": "optical response and colour of a metal", "method": {"name": "r²SCAN", "program": "dft", "known_error": "In our tests on 21 metals, its reflectance near 633 nm missed the measured one by 4 percentage points in the median, but by 19 to 28 in copper, TiN and AuAl₂, and in an earlier test by 38 in VN."}, "notes": ["The spectrum is that of independent particles, without local fields or spin–orbit coupling. The free electrons' damping isn't calculated, but taken as 0.1 eV. The transitions between bands are smeared by 0.1 eV, and their lifetimes, which would smooth peaks and dips, are left out.", "A reflectance is a flat surface's at normal incidence, and the colour is that of its mirror reflection in daylight. They and ε are means over polarisations. The film is free-standing and has that mean ε, and the sunlight is AM1.5G. The sphere is far smaller than the wavelength, and a value for a range is a mean over photon energy.", "The lowest plasmon is taken as the first energy at which ε₁ rises through zero with an ε₂ under 2, or under 5 if that zero is sharp. The strongest peak of energy loss can lie far higher. Over 8 eV ε₁ often grazes zero, so the plasmon can be many eV wide, and another zero could have counted. Its energy hasn't been tested against measurement."], "structure": {"cell": {"a": 3.471, "c": 8.49}, "sites": [["Hf", "1a", 0, 0, 0], ["Hf", "1b", 0.5, 0.5, 0.481], ["Pt", "1a", 0, 0, 0.3328], ["Pt", "1a", 0, 0, 0.6718], ["Pt", "1b", 0.5, 0.5, 0.1337], ["Zn", "1b", 0.5, 0.5, 0.8114]], "relaxed_in": "r²SCAN", "starting_structure": "a calculated one from the Open Quantum Materials Database"}, "values": {"unscreened_plasma_energy_of_free_electrons_eV": 4.03, "least_unscreened_plasma_energy_over_polarisations_eV": 2.9, "polarisation_of_plasmon_and_onset": "across c", "lowest_plasmon_eV": 13.71, "interband_onset_eV": null, "reflectance_percent": {"450 nm": 45, "550 nm": 45, "633 nm": 42, "650 nm": 42}, "permittivity_at_633_nm": {"ε1": 12, "ε2": 13}, "interband_ε2": {"0.5 eV": 36, "0.75 eV": 12, "1 eV": 9.3, "1.25 eV": 13, "1.5 eV": 10, "2 eV": 13, "3 eV": 16, "5 eV": 16}, "colour_CIELAB": {"L*": 72, "a*": -3, "b*": -1, "C*": 3}, "sunlight_absorbed_by_an_opaque_piece_percent": 54, "daylight_through_a_10_nm_film_percent": 27, "width_of_hyperbolic_range_eV": 0.0, "absorption_of_a_small_sphere_in_water_um2_per_um3": {"400 to 700 nm": 9.2, "700 to 1350 nm": 6.3}, "mean_interband_ε2_from_800_to_2500_nm": 13}, "ground_state": {"method": "r²SCAN", "program": "dft", "energy_above_hull_meV_per_atom": 21, "magnetic_order": "none"}, "notes_on_the_results": {"notes": ["The free electrons' plasma energy is 4.03 eV (4.5 across c and 2.9 along c). The plasmon is given for light polarised across c, where the crystal conducts best. That polarisation's ε₁ first rises through zero at 1.02 eV, but with an ε₂ of 11 that is too damped to count as a plasmon. The lowest zero that is sharp, or has little loss, is the plasmon at 13.71 eV.", "Up to 8 eV, the mean ε₂ of the transitions between bands has a local peak of 20 at 4.8 eV. For light polarised across c, the ε₂ of the transitions between bands is already over 1 at 0.3 eV, the lowest energy that is looked at, so no onset is given. A clear window, in which it stays under 1 just above the plasmon, is looked for only where the plasmon lies under 5 eV.", "At 633 nm, depending on the polarisation, it reflects 41% across c and 44% along c, a contrast of 3 points.", "Between 0.5 and 5 eV, a small sphere of it in water absorbs with its most prominent peak at 0.97 eV, where its cross-section for each volume is 8.3 μm² per μm³ and ε is −2.8 + 11i for the polarisation that absorbs most. By 5 eV that cross-section has risen further, to 33. The sphere's plasmon needs ε₁ near −3.5 and a small ε₂.", "From 0.86 eV to 1.01 eV, ε₁ is negative for one polarisation and positive for another. But to count as hyperbolic it has to be larger in size than ε₂ in both, and no such range is 0.05 eV wide. Within that stretch it comes nearest at 0.95 eV, where ε is −4.1 + 11i across c and 4.0 + 11i along c."]}, "run_times": {"this_property": ["r²SCAN single point with independent-particle optics (6 atoms, 588 k-points, 147-point k-mesh for the optics, 116 bands, k·p interpolation between the k-points): 58 s on 4 vCPUs (AMD EPYC)."]}}